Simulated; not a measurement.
{"formula": "CaCuRhF6", "space_group": "P4_2nm", "property": "band gap under pressure", "method": {"name": "r²SCAN, from cells of slightly less and more volume with the shape and atoms relaxed, at 0 K", "program": "dft", "known_error": "In our tests of r²SCAN on nine mostly stiff crystals without moments, the gap's dE/d ln V was on average 1.0 eV from the measured one and its dE/dP 7 meV per GPa, though a soft crystal's error per GPa can be many times that."}, "notes": ["The remaining notes are on the crystal's structure and ground state.", "r²SCAN puts Cu's and Ag's filled d levels too high, so such a compound's gap is typically 1 to 2 eV too narrow, and can close."], "caution": "Some of these results are doubtful; see the notes after them.", "values": {"gap_slope_with_pressure_meV_per_GPa": 4.5, "gap_slope_with_log_volume_eV": -0.39, "least_direct_gap_slope_with_log_volume_eV": -0.39, "hydrostatic_bulk_modulus_GPa": 87.2}, "structure": {"cell": {"a": 4.928, "c": 9.941}, "sites": [["Ca", "2a", 0, 0, 0], ["Cu", "2a", 0, 0, 0.3288], ["Rh", "2a", 0, 0, 0.6678], ["F", "4c", 0.1813, 0.1813, 0.5086], ["F", "4c", 0.1981, 0.1981, 0.8174], ["F", "4c", 0.21, 0.21, 0.1728]], "relaxed_in": "r²SCAN", "starting_structure": "a calculated one from the Alexandria database"}, "ground_state": {"method": "r²SCAN", "program": "dft", "energy_above_hull_meV_per_atom": 128, "band_gap_eV": 0.72, "magnetic_order": "none"}, "notes_on_the_results": {"notes": ["With 2% less and more volume (steps of 0.02 in ln V), and the shape and atoms relaxed, the pressure changes by +1.84 and −1.65 GPa, which is a bulk modulus of 87.2 GPa. Each 1% of volume changes a by 0.43% and c by 0.15%.", "The r²SCAN gap changes by +9 meV when squeezed and by −7 meV when stretched, so dE/d ln V is −0.39 eV and dE/dP is 4.5 meV per GPa.", "The gap stays direct, so the least direct gap has nearly the same slope.", "A slope of under 1 eV in the volume is within the method's error, so even its sign is unsure."]}, "run_times": {"this_property": ["r²SCAN relaxation in a fixed cell, 5 runs (18 atoms, 192 k-points): from 11 s (1 step) to 28 s (5 steps) on 16 vCPUs (AMD EPYC), summing to 1.7 min.", "r²SCAN single point with band energies, 3 runs (18 atoms, 100 k-points): from 19 s (bands at 16 k-points) to 20 s (bands at 23 k-points) on 4 vCPUs (AMD EPYC), summing to 59 s.", "Together these used 31 vCPU-minutes."]}}